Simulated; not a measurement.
{"formula": "ScGe2", "space_group": "Cmcm", "property": "dilute substitutional solute", "of": {"solute": "Zn"}, "method": {"name": "r²SCAN supercell, relaxed in a fixed cell and corrected for its strain", "program": "dft", "known_error": "In pure non-magnetic metals, plain r²SCAN missed 22 measured heats of solution by 0.13 eV on average and up to 0.5, 32 changes of volume by 0.6 Å³ and up to 3.8, with transition metals' the worst, and 18 bindings with a vacancy by 0.07 eV and up to 0.2, and all three heats at saturation were 0.3 to 0.7 eV too high; no compound was checked."}, "notes": ["One atom of Zn took the place of one of Ge or Sc in a supercell of 54 atoms that repeats every 9.5 Å, and the atoms were relaxed in the fixed cell. Each of three unlike sites was calculated.", "An element's sites are numbered in the order in which the structure lists them."], "values": {"replaces": "Ge", "site": ["Ge", "4c", 0, 0.7482, 0.25], "heat_of_solution_from_its_element_eV": 0.28, "chemical_potential_of_the_replaced_atom_for_that_heat_from_its_element_eV": 0.0, "heat_of_solution_at_saturation_eV": 0.36, "change_of_volume_Å3_per_solute_atom": -1.0}, "structure": {"cell": {"a": 3.862, "b": 15.099, "c": 3.786}, "sites": [["Sc", "4c", 0, 0.103, 0.25], ["Ge", "4c", 0, 0.4444, 0.25], ["Ge", "4c", 0, 0.7482, 0.25]], "relaxed_in": "r²SCAN", "starting_structure": "a calculated one from the Materials Project"}, "ground_state": {"method": "r²SCAN", "program": "dft", "energy_above_hull_meV_per_atom": 21, "magnetic_order": "none"}, "notes_on_the_results": {"notes": ["Its heat of solution on Ge2 is 0.28 eV, counted from hcp Zn (space group P6_3/mmc). By these energies the host lies above a mixture of other phases, and so can't grow in equilibrium. The conditions that those would set stand in for its growth, with a chemical potential, counted from the element at 0 K, of 0.00 eV for Ge. The heat would be 0.66 eV on Ge1 and 1.90 eV on Sc. At saturation the heat on Ge2 is 0.36 eV, with chemical potentials, counted from the elements at 0 K, of −0.09 eV for Zn and 0.00 eV for Ge, in equilibrium with elemental Ge, solid ScGe from the Materials Project and solid ScZnGe (structure by analogy). That heat depends on how stable solid ScZnGe really is, for which only a predicted structure was used. The higher the heat at saturation, the less dissolves. The host lies 21 meV per atom above its competing phases of other formulas, and is taken as level with them for the chemical potentials, which is a convention: setting them by the host and some of those phases could move a heat by many times that much.", "With the Zn on Ge2, relaxing moves the nearest atoms: 4 Ge by 0.03 Å inwards; 4 Sc by 0.07 Å outwards on average. The Zn ends 0.03 Å off the site, and as nearest neighbours has 4 Ge at 2.67 Å and 4 Sc at 2.99 to 3.02 Å. By the cell's stress and the host's bulk modulus, each atom of Zn would shrink the crystal by 1.0 Å³, or 6% of a mean atom's volume. This state has no moments, and no run started with one on the solute.", "On Ge1 the Zn would change the volume by +0.9 Å³, and has 2 Ge at 2.54 Å and 4 Sc at 2.84 Å. On Sc it would change the volume by +1.8 Å³, and has 10 Ge at 2.72 to 3.50 Å.", "No site between the atoms was calculated. Each cell was relaxed again after the Zn had been pushed 0.3 Å off its place, so that no symmetry could hold it. That gained no more than 0.02 eV. A lower form may still have been missed. Zero-point motion and the entropy of vibrations are left out.", "The remaining notes are on the crystal's structure and ground state.", "An estimate puts this formula's other structure higher. It rests on a stored DFT result in the DFT code's r²SCAN."]}, "run_times": {"this_property": ["Choice of a supercell: 2 s on 16 vCPUs (AMD EPYC).", "r²SCAN single point (6 atoms, 1,296 k-points): 15 s on 4 vCPUs (AMD EPYC).", "r²SCAN single point, 2 runs (6 atoms, 1,296 k-points): 17 to 18 s each on 4 vCPUs (AMD EPYC).", "r²SCAN single point, 6 runs (54 atoms): from 42 s (16 k-points, spin-polarised) to 1.8 min (144 k-points) on 16 vCPUs (AMD EPYC), summing to 7.4 min.", "r²SCAN relaxation in a fixed cell, 9 runs (54 atoms, 16 k-points): from 28 s (4 steps) to 94 s (7 steps) on 16 vCPUs (AMD EPYC), summing to 7.0 min.", "Together these used 3.9 vCPU-hours.", "Its runs, timed or not, include those on the perfect crystal, but not any shared ones behind its elements' energies and its competing phases."]}}